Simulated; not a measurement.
{"formula": "SiI4", "space_group": "Pa-3", "property": "relaxed structure and ground state", "method": {"name": "r²SCAN+rVV10", "program": "dft", "spin_orbit_shift_from": {"band gap": "r²SCAN+rVV10+SOC", "formation energy": "r²SCAN+rVV10+SOC"}, "in_general": "The crystal is relaxed with density functional theory in a plane-wave PAW code, using r²SCAN+rVV10, with spin. That is r²SCAN, a meta-GGA functional, with the nonlocal rVV10 term for dispersion forces. DFT starts from a learned potential's guess (PET-MAD or PET-OMat) where that lies near the starting structure, and from the starting structure too where the guess goes far. A few collinear magnetic orders are tried wherever a moment survives, and the relaxation keeps the starting symmetry unless such an order lowers it. All this is at 0 K, for perfectly ordered crystals, without zero-point energy, spin–orbit coupling or a Hubbard U.", "caveats": ["The edges weren't searched for, so the gap with spin–orbit coupling may be narrower."]}, "values": {"volume_Å3_per_atom": 41.6, "density_g_per_cm3": 4.28, "formation_energy_eV_per_atom": -0.4, "cohesive_energy_eV_per_atom": 2.53, "band_gap_eV": 3.05, "least_direct_gap_eV": 3.05, "formation_energy_with_spin_orbit_eV_per_atom": -0.388, "band_gap_with_spin_orbit_eV": 2.82, "magnetic_order": "none"}, "structure": {"cell": {"a": 11.85}, "sites": [["Si", "8c", 0.1298, 0.1298, 0.1298], ["I", "8c", 0.2485, 0.2485, 0.2485], ["I", "24d", 0.006, 0.2494, 0.0159]], "relaxed_in": "r²SCAN+rVV10", "starting_structure": "a measured one from the Crystallography Open Database", "before_relaxation": {"space_group": "Pa-3", "cell": {"a": 11.98}, "sites": [["Si", "8c", 0.1307, 0.1307, 0.1307], ["I", "8c", 0.2471, 0.2471, 0.2471], ["I", "24d", 0.0081, 0.248, 0.02]]}}, "measured": ["Measured at an unlisted temperature: a = 11.980 Å (Monatshefte für Chemie 131, 813, 2000; COD 1525681). The relaxed volume is 3.2% smaller. In the measured cell, the relaxed fractional coordinates put every atom within 0.06 Å of its measured place."], "notes_on_the_results": {"notes": ["Relaxed SiI₄: space group Pa-3, 40 atoms in the primitive cell, 41.60 Å³ per atom, 4.28 g/cm³", "Neighbours: Si has 4 I (1 at 2.44 and 3 at 2.45 Å) [SiI₄ tetrahedron]. I1 has 1 Si at 2.44 Å. I2 has 1 Si at 2.45 Å.", "The strongest bonds, judged by their lengths, form separate SiI₄ groups, and the shortest contact between those is I–I at 4.13 Å.", "Formation energy: −0.400 eV per atom, from Si (space group Fd-3m) and solid I₂ (space group Cmce).", "Magnetism: no moments survive from a start with parallel spins.", "Band gap (r²SCAN+rVV10): 3.05 eV, direct, at Γ.", "Band gap in r²SCAN+rVV10, with spin–orbit coupling: 2.82 eV, against 3.05 eV without it. The edges weren't searched for, so the gap with it may be narrower. With it the least direct gap is 2.84 eV.", "In r²SCAN+rVV10 the coupling raises the formation energy by 0.012 eV per atom, to −0.388."]}, "run_times": {"this_calculation": ["r²SCAN+rVV10 single point (40 atoms, 2×2×2 k-mesh, spin-polarised): 17 s on 16 vCPUs (AMD EPYC).", "r²SCAN+rVV10 single point (40 atoms, 4 k-points): 19 s on 4 vCPUs (AMD EPYC).", "r²SCAN+rVV10 relaxation, 2 runs (40 atoms): 18 s (32 k-points, 2 steps) and 23 s (2×2×2 k-mesh, 6 steps) on 16 vCPUs (AMD EPYC).", "r²SCAN+rVV10 single point with band energies, 2 runs (40 atoms, 2×2×2 k-mesh): 12 s (bands at 2 k-points) and 19 s (bands at 6 k-points) on 16 vCPUs (AMD EPYC).", "r²SCAN+rVV10+SOC single point with band energies, 2 runs (40 atoms, 4 k-points, bands at 4 k-points): 33 to 38 s each on 16 vCPUs (AMD EPYC).", "Together these used 44 vCPU-minutes."]}}